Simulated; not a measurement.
{"formula": "NaTlF4", "space_group": "P4/mmm", "property": "effective masses", "method": {"name": "r²SCAN without spin–orbit coupling or phonons, as the bare bands' conductivity masses, averaged over each edge's carriers at 300 K", "program": "The DFT code and BoltzTraP2 26.3.1", "known_error": "We have no test on bands as narrow as its holes', whose masses depend strongly on the functional, and whose real carriers often hop as small polarons, while in our tests the electrons' masses of 12 semiconductors were 8% off HSE06's."}, "notes": ["A carrier's mass is the harmonic mean over directions.", "The distance to the next band is the least at one k-point, among the states within 0.1 eV of the edge.", "The remaining notes are on the crystal's structure and ground state.", "The gap of a halide in r²SCAN is typically 25 to 35% too narrow, by our tests."], "caution": "Some of these results are doubtful; see the notes after them.", "values": {"electron_mass_mₑ": 0.5, "electron_masses_by_direction_mₑ": {"in the ab plane": 0.45, "along c": 0.66}, "electron_density_of_states_mass_mₑ": 0.5, "effective_density_of_conduction_states_at_300_K_per_cm3": 8.8e+18, "conduction_bottom_at": "Γ", "distance_to_the_next_conduction_band_eV": "over 5", "hole_mass_mₑ": 3.3, "hole_masses_by_direction_mₑ": {"in the ab plane": 2.3, "along c": 18}, "hole_density_of_states_mass_mₑ": 4.3, "effective_density_of_valence_states_at_300_K_per_cm3": 2.2e+20, "valence_top_at": "M", "distance_to_the_next_valence_band_eV": 0.02}, "structure": {"cell": {"a": 3.763, "c": 5.466}, "sites": [["Na", "1a", 0, 0, 0], ["Tl", "1d", 0.5, 0.5, 0.5], ["F", "4i", 0, 0.5, 0.2646]], "relaxed_in": "r²SCAN", "starting_structure": "a calculated one, made by putting other elements into a structure from the Materials Project or the Crystallography Open Database and relaxing it with the learned potential PET-OMat"}, "ground_state": {"method": "r²SCAN", "program": "dft", "energy_above_hull_meV_per_atom": 0, "magnetic_order": "none"}, "notes_on_the_results": {"notes": ["Electrons, whose edge lies at Γ: 0.45 mₑ in the ab plane and 0.66 along c, with a harmonic mean of 0.50. Their density-of-states mass, with all bands and valleys, is 0.50 mₑ. At the edge's own wavevector, the next band lies 7.66 eV higher. Among the states within 0.1 eV of the edge, that vertical distance falls to about 7.11 eV.", "HSE06 puts the valence top at A, so the holes' masses may differ from these.", "The remaining notes are on the crystal's structure and ground state.", "Learned potentials relaxed some other structures of this formula and put them higher, and DFT didn't calculate them, so one may still be lower."]}, "run_times": {"this_property": ["r²SCAN single point with band energies, 6 runs (6 atoms, 108 k-points): from 4 s (bands at 19 k-points) to 12 s (bands at 320 k-points) on 4 vCPUs (Intel Xeon), summing to 54 s.", "BoltzTraP2, band interpolation and Boltzmann transport (6 atoms, 6 bands, 492 irreducible k-points): 36 s on 4 vCPUs (AMD EPYC).", "Together these used 6.0 vCPU-minutes."]}}